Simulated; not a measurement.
{"formula": "Pt5CdSb", "space_group": "P4/mmm", "property": "electric field gradients and quadrupole couplings", "method": {"name": "r²SCAN", "program": "dft", "known_error": "These runs use's own PAW data, which differ from the ground state's."}, "notes": ["The gradients are for atoms at rest. Vzz is the tensor's principal value of largest size. A coupling is the size of eQVzz/h, for the isotope's tabulated quadrupole moment Q (Stone, IAEA, INDC(NDS)-0833, 2021). A site's number counts its element's sites in the structure's order.", "Spin–orbit coupling is left out, which can move the gradients at and beside Pt and Sb. In our tests it moved some heavy elements' by next to nothing, and Bi's in Bi₂Se₃ by over half."], "caution": "Some of these results are doubtful; see the notes after them.", "values": {"sites": {"Pt1": {"Vzz_1e21_V_per_m2": -8.0, "asymmetry": 0.0, "Vzz_axis": "along c"}, "Pt2": {"Vzz_1e21_V_per_m2": 8.92, "asymmetry": 0.05, "Vzz_axis": "along c"}, "Cd": {"Vzz_1e21_V_per_m2": 0.18, "asymmetry": 0.0}, "Sb": {"Vzz_1e21_V_per_m2": -2.42, "asymmetry": 0.0, "isotope": "121Sb", "quadrupole_coupling_size_MHz": 31.8, "highest_NQR_line_MHz": 9.53}}}, "structure": {"cell": {"a": 3.985, "c": 7.687}, "sites": [["Pt", "1a", 0, 0, 0], ["Pt", "4i", 0, 0.5, 0.2664], ["Cd", "1c", 0.5, 0.5, 0], ["Sb", "1b", 0, 0, 0.5]], "relaxed_in": "r²SCAN", "starting_structure": "a calculated one, made by putting other elements into a structure from the Materials Project or the Crystallography Open Database and relaxing it with the learned potential PET-OMat"}, "ground_state": {"method": "r²SCAN", "program": "dft", "energy_above_hull_meV_per_atom": 0, "magnetic_order": "none"}, "notes_on_the_results": {"notes": ["By Löwdin's projections in the DFT code, Pt1's d orbitals hold 9.20 electrons, and dxy + dx²−y² − (dxz + dyz)/2 − dz² is +0.06, with z along the axis of Vzz; Pt2's d orbitals hold 9.13 electrons, and dxy + dx²−y² − (dxz + dyz)/2 − dz² is −0.05, with z along the axis of Vzz. These counts move charge from anions to cations, so they compare only between sites with like neighbours, and to about 0.03 electron. A positive imbalance makes Vzz more positive, but uneven p orbitals, which aren't counted, often outweigh it.", "The gradient at Pt1 and Pt2 is what is left of large parts that cancel.", "At Cd and Sb, a coarser mesh of k-points may change the gradient by up to a quarter, or by 0.04 × 10²¹ V/m² where it is small.", "We haven't compared a gradient at Pt1 and Pt2 with measurement, so the known error doesn't cover it."]}, "run_times": {"this_property": ["r²SCAN single point with electric field gradients (7 atoms, 3,150 k-points): 48 s on 4 vCPUs (Intel Xeon).", "r²SCAN single point with electric field gradients on a coarser k-mesh as a check (7 atoms, 1,536 k-points): 23 s on 4 vCPUs (AMD EPYC).", "r²SCAN single point (7 atoms, 810 k-points): 20 s on 4 vCPUs (Intel Xeon).", "Together these used 6.1 vCPU-minutes."]}}